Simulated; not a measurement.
{"formula": "Li2InVF6", "space_group": "P1", "property": "refractive index and optical absorption", "method": {"name": "r²SCAN+U by independent particles, moved to HSE06's gap, without excitons, local fields, phonons or spin–orbit coupling", "program": "dft", "known_error": "We have no test on magnets, and in our tests on 54 other crystals with direct gaps over 1.2 eV, it missed the refractive index measured below the gap by 3% on average."}, "notes": ["In a magnet one shift for all transitions is crude, and those within an ion's own shell, which colour many such crystals, are missing.", "Spin–orbit coupling, which is left out, may change the gap and this spectrum.", "The onsets share the error of HSE06's gap. In our tests on 44 magnetic insulators of 3d metals, HSE06 missed the measured gap, mostly an edge of absorption, by 0.7 eV on average, and was usually too wide.", "Coordinates of k are in the reciprocal axes of the conventional cell.", "The remaining notes are on the crystal's structure and ground state.", "In our tests on five chlorides and bromides, the gap in r²SCAN with a U was up to 1.5 eV too narrow. We have tested no fluoride, whose gap may be several eV too narrow.", "r²SCAN+U can choose the wrong magnetic order, or give one to a crystal that really has none."], "caution": "Some of these results are doubtful; see the notes after them.", "structure": {"cell": {"a": 5.314, "b": 5.733, "c": 5.793, "alpha": 63.49, "beta": 63.16, "gamma": 84.27}, "sites": [["Li", "1a", 0, 0, 0], ["Li", "1a", 0.2427, 0.4243, 0.1031], ["In", "1a", 0.2786, 0.7545, 0.4369], ["V", "1a", 0.5954, 0.1241, 0.5992], ["F", "1a", 0.3035, 0.2711, 0.8568], ["F", "1a", 0.3097, 0.8054, 0.8676], ["F", "1a", 0.3927, 0.2195, 0.366], ["F", "1a", 0.7642, -0.0019, 0.853], ["F", "1a", 0.8341, 0.9366, 0.3783], ["F", "1a", 0.8593, 0.4281, 0.3368]], "relaxed_in": "r²SCAN+U (U = 1 eV on V)", "starting_structure": "a calculated one from the Alexandria database"}, "values": {"refractive_index_at_long_wavelengths": 1.6, "electronic_permittivity": 2.56, "refractive_index_at_589_nm": 1.63, "refractive_index_at_589_nm_by_polarisation": {"at 44° from b": 1.6, "at 54° from b": 1.63, "at 24° from c": 1.64}, "birefringence_at_long_wavelengths": 0.033, "birefringence_at_589_nm": 0.036, "abbe_number": 31, "onset_of_direct_absorption_at_1_per_μm_eV": 3.39, "onset_above_band_gap_eV": 0.13, "onset_of_direct_absorption_at_10_per_μm_eV": 6.08, "direct_absorption_at_589_nm_per_μm": 0, "efficiency_of_an_ideal_solar_cell_0.5_μm_thick_by_direct_absorption_percent": 0.5}, "ground_state": {"method": "r²SCAN+U", "program": "dft", "energy_above_hull_meV_per_atom": 72, "magnetic_order": "ferromagnetic", "kind_of_order_is_decided_in_this_method": false}, "notes_on_the_results": {"notes": ["Every transition is moved up by 1.54 eV, which makes the least direct gap 3.34 eV, as in HSE06. The band gap in HSE06 is 3.26 eV, and without phonons nothing is absorbed between the two.", "The transition across r²SCAN+U's least direct gap, at a point near k = (0.42, 0.46, 0.74), is forbidden or nearly so: its Kane energy 2|p|²/m is under 0.01 eV. The first transition at that point whose mean Kane energy is 1 eV or more lies 3.05 eV higher.", "Some polarisation reaches 1 per μm at 3.35 eV, but from 3.47 to 4.10 eV none does, and only at 5.24 eV do they all. The first polarisation lies at 40° from c and the last at 20° from b, 70° apart. In between, the strongest absorption falls back to 0.00 per μm, at 3.71 eV.", "Up to 10 eV, the mean ε₂, smoothed by 0.1 eV, has peaks of 0.22 at 4.3 eV and 3.7 at 6.6 eV.", "A weaker band lies below the main absorption, and the onset at 1 per μm may be either's.", "The remaining notes are on the crystal's structure and ground state.", "The magnetic order is undecided, since the lowest states are too close to rank with confidence.", "The gap depends on the order: in r²SCAN+U and on the same k-points, another state, with opposed spins and no net moment, has a gap that is 0.08 eV wider."]}, "run_times": {"this_property": ["HSE06 single point with band energies (10 atoms, 4×4×4 k-mesh, bands at 2 k-points, spin-polarised): 66 s on 16 vCPUs (Intel Xeon).", "r²SCAN+U single point with independent-particle optics (10 atoms, 294 k-points, 74 bands, k·p interpolation between the k-points, spin-polarised): 65 s on 16 vCPUs (Intel Xeon).", "r²SCAN+U single point with independent-particle optics (10 atoms, 294 k-points, 1 k-point for the optics, 20 empty bands, spin-polarised): 77 s on 16 vCPUs (Intel Xeon).", "Together these used 55 vCPU-minutes."]}}